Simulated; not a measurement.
{"film": "amorphous In–Ga–Zn oxide (In:Ga:Zn = 1:4:1)", "defect": "one added H", "method": "Plane-wave PAW DFT in VASP 6.6.1, with the potentials In_d, Ga_d_GW, Zn, O and H, at 450 eV, in a periodic amorphous cell of about 72 metal atoms, made self-consistent at the one k-point (¼, ¼, ¼). Each run begins with a rough one in PBEsol, which in a charged cell gives a BRMIX warning, as it starts from neutral atoms. Every run is a single point at a structure that r²SCAN relaxed in our DFT code, in a cell that a learned potential had quenched. A defect's structure is a minimum from a search about one site. It needn't be the lowest there, nor its charge the stable one. The cell has one defect for about 100 O, and a uniform background cancels any charge. Its O are matched to the perfect film's by the least movement, which also names any vacant site, and a distance from the defect is from the nearest of that site and its H. r²SCAN and LAK are meta-GGAs, and HSE06 is a screened hybrid. A quadrupole coupling, as NMR sees it, is C_Q = eQV_zz/h, where V_zz is the largest principal value in size of the electric field gradient at the nucleus, with the atoms at rest and no spin. η is that tensor's asymmetry, from 0 to 1, and near 1 the sign of C_Q means little. Q is 2.85783 for ²H, −25.58 for ¹⁷O, 772 for ¹¹⁵In, 107 for ⁷¹Ga and 122 for ⁶⁷Zn, in mb (Pyykkö, Mol. Phys. 116, 1328, 2018), the last good to 8%. The cores are frozen, so their polarisation is left out. The atoms described are any H, any hydroxyl's O, the nearest metal to any H on metal and, where electrons are trapped, the nearby metal or pair of metals whose spheres gain most s electrons in r²SCAN. Beside an H, those must also match the metals that hold the electrons in our DFT code. If that leaves no O or no metal, the most changed one is added, which is that within 4 Å whose 1s level the defect moves most, up or down. In, Ga and Zn count as bonded to O within 2.65, 2.35 and 2.5 Å, and to H within 2.45, 2.2 and 2.25, and H to O within 1.3.", "film's_making": "The film is modelled by 8 cubic, periodic and stoichiometric cells of 174 atoms, with no surface and no hydrogen of their own. A learned potential cooled each from a melt, at 10 K/ps from 1,900 to 700 K, at no pressure. r²SCAN relaxed the cells to zero pressure, though a cube keeps a shear stress of about 1 GPa, and aged them: it put a vacancy (neutral, and +2) or a proton at each O, or a hydride beside each metal atom, relaxed, undid that and relaxed again, and kept any form that was over 0.04 eV lower with no O–O or metal–metal bond. A wider search can still find lower ones. A sputtered or ALD film isn't made so, and its structure may differ.", "known_errors": "Against PySCF's r²SCAN with all electrons in 11 small molecules, the gradients at In, Ga and Zn were on average 10 to 12% too small with the usual potentials, and 2 to 4% with semicore ones, which free the next s and p shells. With either they were about 4% too small at O, and 3% too large at H. In four cells of amorphous InGaZnO₄, semicore potentials raised In's by 10%, Ga's by 9% and Zn's by 4%. No value here is corrected for that. In five defects' cells with the usual potentials, a cutoff of 600 eV or four k-points moved an element's in r²SCAN by under 1% on average. No larger cell was tried, and no second code has repeated a film.", "lab_check": "Against seven measured couplings of Zn, Ga and O in crystalline oxides and hydroxides, r²SCAN's median miss was 20%, which misses our bar of 15%, LAK's 20% and HSE06's 18%. r²SCAN's were 20 to 26% too small at three Ga, 43% at the one Zn, and up to 17% too large at three O. With semicore potentials, which we tried afterwards, its median miss was 18%. We found none at In or H, or in a film.", "series": "Quadrupole couplings: added H atoms in amorphous In–Ga–Zn oxide (In:Ga:Zn = 1:4:1)", "cell": {"name": "cell 6, site 131", "atoms_with_no_defect": "In12 Ga48 Zn12 O102", "side_Å": 13.08, "film's_density_g/cm³": 5.53}, "charge": "+1", "hydrogen_is": "a hydroxyl", "atoms_within_4_Å_of_the_defect_or_described_below,_by_their_numbers_in_this_cell,_xyz_in_Å": "H 174: 0.00 0.00 0.00; O 113: 0.36 0.57 0.70; O 125: -0.45 0.26 -1.94; Ga 52: -0.88 1.95 0.89; O 142: -0.17 -2.16 0.83; Ga 14: 1.19 -0.66 -2.25; In 1: 0.91 -0.82 2.37; O 81: 2.47 0.45 -1.53; Zn 60: 2.37 1.75 -0.17; O 133: -0.96 2.84 -0.70; Ga 39: -1.80 -0.93 -2.43; O 73: 1.83 -2.25 -1.42; Ga 17: -0.74 2.10 -2.38; Ga 33: 1.42 -2.95 0.26; O 131: -2.53 1.51 1.65; Ga 41: -1.91 -2.57 1.16; O 150: -1.09 -2.54 -2.08; O 92: -2.94 -1.11 1.48; O 164: 2.45 -2.11 1.55; O 97: -0.83 -0.33 3.60; O 80: -0.20 3.02 2.19; O 168: -3.35 -0.41 -1.62; Ga 53: -2.47 0.04 2.85; O 75: 2.00 0.84 3.13; O 170: 2.28 2.93 1.29", "nuclei": [{"nucleus": "²H of atom 174", "is": "a hydroxyl's H", "neighbours_(and_how_many_O_each_metal_has)": "nearest O at 0.973 and 2.01 Å; its O has Ga at 1.87 Å (4 O), In at 2.24 Å (6 O), Zn at 2.49 Å (4 O)", "C_Q_MHz": {"r²SCAN": 0.27, "LAK": 0.27, "HSE06": 0.272}, "η": {"r²SCAN": 0.07, "LAK": 0.08, "HSE06": 0.08}}, {"nucleus": "¹⁷O of atom 113", "is": "a hydroxyl's O", "neighbours_(and_how_many_O_each_metal_has)": "Ga at 1.87 Å (4 O), In at 2.24 Å (6 O), Zn at 2.49 Å (4 O); H at 0.973 Å", "from_the_defect_Å": 0.97, "in_the_perfect_film": "Ga at 1.81 Å (4 O), Zn at 2.03 Å (4 O), In at 2.12 Å (6 O)", "moved_from_there_Å": 0.21, "in_the_perfect_film_in_r²SCAN": {"C_Q_MHz": 5.39, "η": 0.4}, "C_Q_MHz": {"r²SCAN": -5.14, "LAK": -5.39, "HSE06": -5.19}, "η": {"r²SCAN": 0.93, "LAK": 0.85, "HSE06": 0.95}}, {"nucleus": "⁶⁷Zn of atom 60", "is": "the most changed metal within 4 Å", "neighbours": "O at 1.88, 1.89, 2.06 and 2.49 Å; nearest metal Ga at 2.92 Å", "from_the_defect_Å": 2.95, "in_the_perfect_film": "O at 1.92, 1.93, 2.03 and 2.24 Å; nearest metal Ga at 3.01 Å", "moved_from_there_Å": 0.27, "in_the_perfect_film_in_r²SCAN": {"C_Q_MHz": 47.6, "η": 0.55}, "C_Q_MHz": {"r²SCAN": 43.9, "LAK": 44.4, "HSE06": -44.6}, "η": {"r²SCAN": 0.94, "LAK": 0.92, "HSE06": 1.0}}], "other_atoms_within_4_Å": {"columns": "the atom (and its neighbours), its distance from the defect in Å, C_Q in MHz in the perfect film in r²SCAN, the same here in r²SCAN, LAK and HSE06, and η here in r²SCAN", "rows": ["O 125 (Ga3) 2.01 5.82 4.74 4.43 4.89 0.33", "Ga 52 (4 O) 2.32 13.9 -10.6 -10.6 -11.0 0.22", "O 142 (InGa2) 2.32 -5.27 -4.83 -4.53 -4.99 0.98", "Ga 14 (4 O) 2.63 21.5 -25.5 -25.4 -26.5 0.79", "In 1 (6 O) 2.67 -133 157 155 165 0.74", "O 81 (Ga2Zn) 2.94 5.86 6.25 5.82 6.45 0.16", "O 133 (Ga2Zn) 3.08 4.59 4.76 4.45 4.95 0.95", "Ga 39 (4 O) 3.17 15.9 -17.3 -17.3 -18.0 0.83", "O 73 (Ga3) 3.23 7.09 7.17 6.81 7.34 0.09", "Ga 17 (4 O) 3.26 8.9 12.1 12.1 12.7 0.87", "Ga 33 (4 O) 3.29 -10.9 -12.2 -12.2 -13.0 0.14", "O 131 (Ga3) 3.38 6.00 6.00 5.70 6.15 0.41", "Ga 41 (4 O) 3.41 -17.7 -14.8 -14.8 -15.5 0.27", "O 150 (Ga2Zn) 3.46 -4.72 -4.64 -4.42 -4.80 0.46", "O 92 (Ga2Zn) 3.48 4.91 4.90 4.54 5.09 0.35", "O 164 (InGa2) 3.59 5.03 5.05 4.79 5.13 0.47", "O 97 (In2Ga) 3.71 4.75 4.76 4.38 5.01 0.70", "O 80 (Ga3) 3.74 5.43 5.75 5.36 5.95 0.21", "O 168 (InGaZn2) 3.74 -2.01 -2.13 -2.00 -2.22 0.62", "Ga 53 (4 O) 3.77 15.2 15.9 16.0 16.5 0.10", "O 75 (In2Ga) 3.80 5.51 5.76 5.25 6.06 0.19", "O 170 (Ga2Zn) 3.93 4.44 5.04 4.70 5.22 0.06"]}, "run_times": ["r²SCAN ground state, with core levels and field gradients, in VASP, 2 runs (174 to 175 atoms): 579 to 755 s each on 16 vCPUs (AMD EPYC, Intel Xeon).", "LAK ground state, with core levels and field gradients, in VASP (175 atoms): 673 s on 16 vCPUs (Intel Xeon).", "HSE06 ground state, with core levels and field gradients, in VASP (175 atoms): 3,042 s on 16 vCPUs (AMD EPYC)."]}